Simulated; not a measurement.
{"formula": "FePtTe4", "space_group": "P2/m", "property": "Bader charges", "method": {"name": "r²SCAN+rVV10, with Bader's analysis of the density", "program": "our DFT code", "known_error": "In our tests on over 100 crystals, our DFT code's and VASP's mean charges of an element differed by 0.01 e in the median, and by about 0.3 e at most, in perchlorates, where our DFT code's match a calculation with all the electrons."}, "notes": ["Sites are numbered by element in the order of the structure's list, and are given only where an element's atoms differ by 0.05 e or more.", "A Bader charge is not an oxidation state: in a salt it's usually smaller, and in an alloy it also counts how the atoms share the space.", "Our own script averages the atoms' charges, and gives any maximum of the density on a bond between two like atoms of a non-metal or metalloid to those atoms.", "Electrons between the atoms, as in an electride, count as an atom's unless the density has a maximum there.", "The values leave out spin–orbit coupling.", "The remaining notes are on the crystal's structure and ground state.", "r²SCAN+rVV10 can give a metal moments that are too large, or that the real one lacks, and can choose the wrong order."], "caution": "The crystal's structure or ground state is in some doubt; see the notes after the results.", "structure": {"cell": {"a": 5.472, "b": 3.951, "c": 6.856, "beta": 89.61}, "sites": [["Fe", "1a", 0, 0, 0], ["Pt", "1f", 0, 0.5, 0.5], ["Te", "2m", 0.2534, 0, 0.3273], ["Te", "2n", 0.2472, 0.5, 0.8395]], "relaxed_in": "r²SCAN+rVV10", "starting_structure": "a calculated one from the Alexandria database"}, "values": {"mean_charges_e": {"Fe": 0.48, "Pt": -0.44, "Te": -0.01}, "charges_of_unlike_sites_e": {"Te1": 0.08, "Te2": -0.1}, "mean_basin_volumes_Å3": {"Fe": 12.6, "Pt": 20.8, "Te": 28.7}}, "ground_state": {"method": "r²SCAN+rVV10", "program": "our DFT code", "energy_above_hull_meV_per_atom": 47, "magnetic_order": "antiferromagnetic", "kind_of_order_is_decided_in_this_method": false}, "notes_on_the_results": {"notes": ["The remaining notes are on the crystal's structure and ground state.", "The magnetic order is undecided, since the lowest states are too close to rank with confidence."]}, "run_times": {"this_property": ["Our DFT code, r²SCAN+rVV10 single point with Bader charges (12 atoms, 300 k-points, spin-polarised): 44 s on 16 vCPUs (Intel Xeon)."]}}